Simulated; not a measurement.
{"formula": "MgZnO2", "space_group": "R-3m", "property": "point defect", "of": {"defect": "F on O's site"}, "method": {"name": "HSE06 supercell at one k-point, with the atoms held where r²SCAN left them after a search in PBEsol, and corrected for its size", "program": "VASP 6.6.1, with our DFT code for the band gap and the permittivities, and pydefect 0.10.1 for the correction", "known_error": "Twenty donors' levels were 0.13 eV from measured ones on average, but the eight deeper than 0.1 eV were 0.3 off and the worst 1.2."}, "notes": ["Charges from +1 to −1 were calculated, in a supercell of 80 atoms whose images lie 9.9 Å apart. There, at one mean-value k-point, away from Γ, VASP relaxed eleven defect structures with PBEsol, and then, with r²SCAN, the best at each charge that the defect held. A relaxation stops, often at its first step in the second functional, once it is predicted to gain under 4 meV more in the first or 8 meV in the second, and that gain is counted. One that runs out of steps may have up to 50 meV left. The size correction (after Kumagai and Oba) uses a static permittivity of 14.0 to 16.5 by axis.", "Only the nearest neighbours are listed, so longer bonds may be left out.", "The remaining notes are on the crystal's structure and ground state.", "The gap in r²SCAN is typically 20 to 30% too narrow, by our tests."], "caution": "Some of these results are doubtful; see the notes after them.", "structure": {"cell": {"a": 3.001, "c": 14.626}, "sites": [["Mg", "3a", 0, 0, 0], ["Zn", "3b", 0, 0, 0.5], ["O", "6c", 0, 0, 0.2523]], "relaxed_in": "r²SCAN", "starting_structure": "a calculated one from the Alexandria database"}, "values": {"host_band_gap_eV": 4.47, "stable_charges": [1, 0], "transition_levels": [{"charges": "+1/0", "above_valence_band_eV": 4.45, "below_conduction_band_eV": 0.02, "kind": "shallow donor"}]}, "ground_state": {"method": "r²SCAN", "program": "our DFT code", "energy_above_hull_meV_per_atom": 50, "magnetic_order": "none"}, "notes_on_the_results": {"notes": ["VASP then ran HSE06 on two of the defect's structures and on the perfect cell, with the atoms held. Those are the states that were stable in r²SCAN or might become so, and the hybrid hasn't tested any other charge. The valence-band top is the perfect cell's highest level, moved by r²SCAN's step from its k-point to the true top, and the gap of 4.5 eV is HSE06's by our DFT code.", "As the Fermi level rises through the gap, the defect's charge goes from +1 to 0. (+1/0) is shallow: no deeper state of its electron was found, and a hydrogen-like model with a calculated band mass of 0.3 free-electron masses binds it by roughly 0.017 eV. No negative state was found to be stable in the gap.", "Counting from the valence-band top, the study from r²SCAN's energies, in the same gap, has (+1/0) shallow, about 0.017 eV from the conduction-band bottom by a hydrogen-like model.", "At a charge of +1, it has 3 Mg at 2.09 Å and 3 Zn at 2.38 Å, where O had 3 Mg at 2.10 Å and 3 Zn at 2.14 Å.", "In HSE06 some of the charge is in a band at a charge of 0, so that state is left out.", "At a charge of −1 the extra electrons spread widely from each of the search's usual starting structures that settled in PBEsol, whose conduction band lies too low. So four distorted starting structures were relaxed again at a k-point where that band lies 1.14 eV higher. The lowest structure that kept those electrons localised was relaxed in r²SCAN at the usual k-point, and kept them there too.", "These further numbers aren't settled. A state at a charge of 0 isn't counted, since some of the charge is in a band. If it is counted, then by HSE06's own states, at +1 and 0, (+1/0) lies 0.36 eV inside the conduction band. The energy of so spread an electron depends on the cell. At its one k-point, the perfect crystal's lowest empty level lies 0.76 eV above the conduction-band bottom, and the electron gains up to 0.17 eV by exchange with itself.", "A shallow level's depth isn't the hybrid's own, since the model takes its mass and permittivity from the study in r²SCAN. HSE06 often makes so wide a gap too narrow, by a few tenths of an eV or, in the widest, by over 2 eV, so levels may lie further from one edge or both than is given, and one just inside the true gap may be missed."]}, "run_times": {"this_property": ["Our DFT code, r²SCAN single point (4 atoms, 256 k-points): 5 s on 4 vCPUs (AMD EPYC).", "Our DFT code, HSE06 single point with band energies (4 atoms, 196 k-points, bands at 2 k-points): 9 s on 16 vCPUs (AMD EPYC).", "Our DFT code, r²SCAN single point with band energies (4 atoms, 500 k-points, bands at 4 k-points): 3 s on 4 vCPUs (AMD EPYC).", "Our DFT code, r²SCAN DFPT Γ-point phonons, permittivity and Born charges with their ground state (4 atoms, 256 k-points, further k-points of its own for the field's response): 10 s on 4 vCPUs (AMD EPYC).", "pydefect, finite-size charge corrections, 12 runs: 2 to 3 s each on 4 vCPUs, summing to 25 s.", "Its runs, timed or not, include those on the perfect crystal, and the semilocal search for the defect's structures."]}}